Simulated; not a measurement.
{"material": "amorphous Ta₀.₉Al₀.₁O₂.₄ on monolayer WSe₂", "family": "amorphous insulators on monolayer channels", "design": {"channel": "WSe2", "host": "Ta", "guest": "Al", "share": 0.1, "nitrogen": 0}, "what": "one periodic stack of amorphous Ta₀.₉Al₀.₁O₂.₄ and monolayer WSe₂, with two interfaces", "formula": "Al3Ta31W12H8O86Se24", "method": "A stack is periodic, with one perfect trigonal prismatic sheet of 12 formula units between the two faces of a film of the insulator. The film was melted and quenched alone by the learned potential PET-MAD, with every mass set to 25 u, and four hydrogens on each face, which extra anions balance (two H₂O in an oxide). Restraints kept it within 21 Å, the anions apart, and each hydrogen on an anion near its face. That potential, with D3's dispersion, laid the sheet on the film and set the stack's height. Then r²SCAN+rVV10 relaxed its atoms for up to about eight steps at Γ, and r²SCAN at one other k-point lined up the sheet and the film's middle by the potentials at their atoms. The insulator's edges are medians over 6 cells of the glass alone, which PET-MAD quenched and r²SCAN relaxed. They are from PBE0 with 1/ε∞ of exact exchange, in one snapshot of PET-MAD's zero-point and 300 K vibrations. The sheet is cut from the 2H crystal, as r²SCAN+rVV10 relaxes that. Its edges are the free sheet's in HSE06, each moved as spin–orbit coupling moves r²SCAN's. The code is our DFT code, but for the crystal, the spin–orbit shifts and the glass's ε∞, which are VASP's.", "check_against_measurements": {"summary": "This method failed its check, against 20 barriers for holes by photoemission on MoS₂ and WS₂ of one or more layers. A change of insulator was 1.31 eV off (root mean square), where 0.5 was allowed and predicting no change gives 1.28. The values were 1.0 eV off, and the worst, one each of TiO₂ and ZnO, 2.5 eV. Three changes of channel on silica were 0.95 eV off, against 0.57. Six conduction edges by internal photoemission were from 0.4 eV too low to 1.4 eV too high. These figures are from before hydrogen was tethered to the anions in the melt. The channel's gap, which the barrier for electrons subtracts, is unchecked, as are the density, the permittivity and the bonds.", "properties": {}}, "caveats": ["The barriers rest on the dipoles of the film's faces, which the potential and the assumed amount of hydrogen set, and the standard errors leave that out. The potential feels no long-range field, and nothing keeps a film unpolarised. So a stack's barriers are for the film's middle, between faces whose own can differ by 2 eV. An insulator that is grown on a sheet may meet it quite differently, and its screening of the sheet's gap isn't included.", "A stack has a gap if r²SCAN gives it over 0.3 eV at its one k-point. The others are averaged in, and the mean is unsound if they are the majority.", "By our own rule, a cell is partly crystallised if its cations' strongest Bragg peak is over half a perfect crystal's. Glassy ones have 0.15 to 0.4 of it, and some lie between.", "The hybrid's gaps of these glasses can miss those of real films by about 2 eV either way. Silica's is 9.9 eV against a measured 8.9 (Afanas'ev and Stesmans, 2000).", "The quick quench leaves defects in some films, such as molecules of water, or silicon with under four anions."], "this_stack": {"electron_barrier_ev": -0.225, "hole_barrier_ev": 4.209, "r2scan_gap_at_one_k_point_ev": 1.195}, "mean_of_all_stacks": {"electron_barrier_ev": 0.254, "hole_barrier_ev": 3.731, "percent_with_a_gap": 100.0}, "partly_crystallised": false, "strongest_bragg_peak_of_the_cations": 0.313, "closest_pair_across_without_hydrogen": {"atoms": "Se–O", "angstrom": 2.83}, "hydrogens_on_no_anion": 0, "oxygens_with_two_or_more_hydrogens": 2, "quench_ps": 14.7, "structure_from_learned_potential": {"lattice_angstrom": [[11.424, 0.0, 0.0], [-5.712, 9.894, 0.0], [0.0, 0.0, 24.486]], "sites_fractional": [["W", 0.1347, 0.6578, 0.0625], ["Se", 0.7979, 0.3248, 0.9977], ["Se", 0.8005, 0.3251, 0.1323], ["W", 0.301, 0.9914, 0.0627], ["Se", 0.9668, 0.6565, 0.9948], ["Se", 0.9686, 0.6583, 0.13], ["W", 0.1341, 0.1589, 0.0627], ["Se", 0.8002, 0.8252, 0.9954], ["Se", 0.8023, 0.8249, 0.1311], ["W", 0.3009, 0.4916, 0.0633], ["Se", 0.9666, 0.1585, 0.9956], ["Se", 0.968, 0.1585, 0.1307], ["W", 0.4671, 0.8244, 0.0636], ["Se", 0.1332, 0.4898, 0.995], ["Se", 0.1341, 0.4918, 0.1311], ["W", 0.4667, 0.3249, 0.0634], ["Se", 0.1341, 0.9917, 0.9947], ["Se", 0.1328, 0.9908, 0.1294], ["W", 0.634, 0.6584, 0.0635], ["Se", 0.3008, 0.3251, 0.995], ["Se", 0.2997, 0.3243, 0.1311], ["W", 0.8008, 0.9914, 0.0637], ["Se", 0.4675, 0.6582, 0.9957], ["Se", 0.4674, 0.658, 0.1315], ["W", 0.6324, 0.158, 0.0645], ["Se", 0.3019, 0.8248, 0.9948], ["Se", 0.2999, 0.8249, 0.1308], ["W", 0.7998, 0.4917, 0.064], ["Se", 0.468, 0.1588, 0.9954], ["Se", 0.4648, 0.1575, 0.1318], ["W", 0.9668, 0.8236, 0.0623], ["Se", 0.6339, 0.4916, 0.9955], ["Se", 0.6331, 0.4916, 0.1317], ["W", 0.9667, 0.325, 0.0635], ["Se", 0.6345, 0.9926, 0.9961], ["Se", 0.6341, 0.991, 0.1319], ["O", 0.3937, 0.5151, 0.4792], ["Al", 0.9573, 0.2694, 0.5918], ["O", 0.8403, 0.218, 0.6476], ["O", 0.8809, 0.6875, 0.5787], ["O", 0.0001, 0.8946, 0.487], ["O", 0.0375, 0.4416, 0.7084], ["O", 0.924, 0.6092, 0.4914], ["O", 0.8989, 0.0844, 0.5917], ["O", 0.9951, 0.7499, 0.2441], ["O", 0.3428, 0.8901, 0.6513], ["Ta", 0.9679, 0.037, 0.5176], ["O", 0.6583, 0.0365, 0.7], ["Ta", 0.1806, 0.3494, 0.8169], ["O", 0.6338, 0.9852, 0.527], ["Ta", 0.1973, 0.9768, 0.6083], ["O", 0.4088, 0.7839, 0.5431], ["O", 0.3524, 0.3955, 0.3809], ["O", 0.675, 0.1347, 0.3195], ["O", 0.2835, 0.9811, 0.7581], ["Ta", 0.5099, 0.4685, 0.5111], ["O", 0.8492, 0.0093, 0.4564], ["O", 0.4246, 0.2791, 0.4915], ["O", 0.2388, 0.4204, 0.746], ["O", 0.2843, 0.1124, 0.6617], ["Ta", 0.795, 0.0098, 0.6582], ["O", 0.1222, 0.1591, 0.4687], ["O", 0.7741, 0.9897, 0.8218], ["O", 0.394, 0.527, 0.6578], ["Ta", 0.7196, 0.8692, 0.4108], ["O", 0.4427, 0.8202, 0.7578], ["Ta", 0.0463, 0.4115, 0.4829], ["O", 0.0833, 0.1713, 0.8511], ["O", 0.7067, 0.2695, 0.8221], ["O", 0.4945, 0.3621, 0.5835], ["O", 0.5598, 0.6878, 0.3798], ["O", 0.6889, 0.5822, 0.665], ["O", 0.0362, 0.941, 0.3163], ["O", 0.1177, 0.4548, 0.8458], ["O", 0.5141, 0.8706, 0.3], ["O", 0.461, 0.347, 0.7064], ["O", 0.6552, 0.532, 0.4651], ["O", 0.5262, 0.1671, 0.7244], ["Ta", 0.6197, 0.804, 0.555], ["O", 0.1173, 0.3316, 0.625], ["O", 0.1601, 0.4088, 0.4288], ["O", 0.7782, 0.9533, 0.3428], ["O", 0.3687, 0.9426, 0.3876], ["O", 0.9528, 0.5859, 0.6479], ["O", 0.1464, 0.6987, 0.7376], ["Ta", 0.3606, 0.7875, 0.3439], ["O", 0.5003, 0.7321, 0.8657], ["O", 0.0036, 0.2516, 0.5223], ["Ta", 0.3204, 0.1613, 0.7372], ["O", 0.6235, 0.8712, 0.6255], ["O", 0.3548, 0.4304, 0.8515], ["O", 0.8863, 0.2879, 0.9019], ["O", 0.0973, 0.0371, 0.5732], ["Ta", 0.7825, 0.7016, 0.794], ["Ta", 0.9585, 0.7554, 0.4364], ["O", 0.1325, 0.5819, 0.5143], ["O", 0.6333, 0.2954, 0.3985], ["O", 0.9632, 0.2463, 0.7893], ["Al", 0.6891, 0.9969, 0.2952], ["O", 0.6022, 0.9744, 0.4085], ["O", 0.8243, 0.0388, 0.2497], ["Ta", 0.5141, 0.4664, 0.647], ["Ta", 0.2043, 0.468, 0.6735], ["O", 0.2337, 0.625, 0.6377], ["Ta", 0.4941, 0.907, 0.477], ["O", 0.656, 0.7515, 0.7757], ["Ta", 0.3868, 0.5723, 0.4024], ["O", 0.1125, 0.8361, 0.3949], ["Ta", 0.6139, 0.324, 0.7763], ["O", 0.7977, 0.8652, 0.5435], ["O", 0.5002, 0.0823, 0.4734], ["O", 0.5494, 0.9924, 0.8454], ["O", 0.231, 0.8073, 0.3056], ["O", 0.109, 0.1395, 0.2404], ["O", 0.587, 0.7876, 0.4736], ["O", 0.0696, 0.858, 0.6623], ["O", 0.4347, 0.2464, 0.8036], ["O", 0.8577, 0.5806, 0.3938], ["Al", 0.3006, 0.7675, 0.5959], ["O", 0.9256, 0.5109, 0.8019], ["Ta", 0.2284, 0.9717, 0.338], ["O", 0.8269, 0.8569, 0.6578], ["Ta", 0.6709, 0.1979, 0.6727], ["Ta", 0.961, 0.5452, 0.7255], ["O", 0.1558, 0.7796, 0.5755], ["O", 0.8837, 0.6764, 0.7338], ["O", 0.7584, 0.3737, 0.7138], ["O", 0.9392, 0.4132, 0.5686], ["Ta", 0.7613, 0.4385, 0.4425], ["O", 0.6845, 0.342, 0.5128], ["Ta", 0.5094, 0.1986, 0.5329], ["O", 0.5928, 0.1926, 0.6066], ["Ta", 0.55, 0.1153, 0.3714], ["Ta", 0.1836, 0.2419, 0.4017], ["O", 0.0461, 0.1937, 0.3494], ["Ta", 0.8816, 0.7302, 0.6525], ["Ta", 0.9928, 0.6018, 0.5644], ["O", 0.9353, 0.8842, 0.8012], ["O", 0.665, 0.5042, 0.7913], ["O", 0.2363, 0.1175, 0.3793], ["O", 0.8256, 0.7878, 0.4069], ["Ta", 0.9101, 0.3456, 0.8347], ["Ta", 0.3095, 0.85, 0.7254], ["O", 0.2992, 0.5995, 0.3392], ["O", 0.2323, 0.0028, 0.2507], ["O", 0.8928, 0.3773, 0.4446], ["Ta", 0.5828, 0.8637, 0.8119], ["O", 0.1655, 0.1578, 0.7589], ["O", 0.7837, 0.6835, 0.8712], ["O", 0.9089, 0.057, 0.7201], ["O", 0.3663, 0.7355, 0.4249], ["O", 0.3501, 0.041, 0.5614], ["O", 0.56, 0.61, 0.5685], ["O", 0.4236, 0.1142, 0.3223], ["Ta", 0.9545, 0.0587, 0.795], ["Ta", 0.9802, 0.0632, 0.2908], ["H", 0.0277, 0.6932, 0.2589], ["H", 0.1585, 0.915, 0.2375], ["H", 0.1975, 0.0677, 0.2429], ["H", 0.9781, 0.7897, 0.2761], ["H", 0.4102, 0.3895, 0.8447], ["H", 0.6031, 0.0901, 0.8492], ["H", 0.7282, 0.5986, 0.8896], ["H", 0.462, 0.6344, 0.8638]]}, "structure_after_r2scan": {"lattice_angstrom": [[11.424, 0.0, 0.0], [-5.712, 9.894, 0.0], [0.0, 0.0, 24.486]], "sites_fractional": [["W", 0.0666, 0.6192, 0.0606], ["Se", 0.7304, 0.2841, 0.993], ["Se", 0.7327, 0.2857, 0.1293], ["W", 0.2326, 0.9524, 0.0607], ["Se", 0.8989, 0.6183, 0.9923], ["Se", 0.898, 0.6169, 0.1281], ["W", 0.0665, 0.1194, 0.0604], ["Se", 0.7329, 0.787, 0.993], ["Se", 0.7335, 0.7859, 0.1294], ["W", 0.2337, 0.4528, 0.0607], ["Se", 0.899, 0.1187, 0.9927], ["Se", 0.9014, 0.1209, 0.1287], ["W", 0.3999, 0.7858, 0.0612], ["Se", 0.0673, 0.4531, 0.993], ["Se", 0.0663, 0.4523, 0.1288], ["W", 0.3989, 0.2856, 0.0601], ["Se", 0.0659, 0.952, 0.9923], ["Se", 0.0655, 0.9525, 0.1286], ["W", 0.5663, 0.6196, 0.0608], ["Se", 0.232, 0.2857, 0.9919], ["Se", 0.2335, 0.286, 0.1285], ["W", 0.7336, 0.9532, 0.0614], ["Se", 0.3999, 0.6196, 0.9926], ["Se", 0.3998, 0.619, 0.1293], ["W", 0.5654, 0.1188, 0.0613], ["Se", 0.2338, 0.7861, 0.9927], ["Se", 0.2326, 0.7859, 0.1291], ["W", 0.7314, 0.451, 0.0604], ["Se", 0.3995, 0.1184, 0.9924], ["Se", 0.3986, 0.1197, 0.1289], ["W", 0.8993, 0.7854, 0.0606], ["Se", 0.5658, 0.453, 0.9921], ["Se", 0.5652, 0.4517, 0.1285], ["W", 0.899, 0.2858, 0.0604], ["Se", 0.5667, 0.9527, 0.993], ["Se", 0.5665, 0.9526, 0.1297], ["O", 0.4121, 0.5237, 0.4819], ["Al", 0.9786, 0.2834, 0.5927], ["O", 0.8551, 0.2254, 0.6463], ["O", 0.9064, 0.705, 0.5782], ["O", 0.0143, 0.9036, 0.4871], ["O", 0.0526, 0.4513, 0.7079], ["O", 0.9413, 0.6173, 0.4913], ["O", 0.9297, 0.1005, 0.594], ["O", 0.0215, 0.7631, 0.2439], ["O", 0.3672, 0.9196, 0.6467], ["Ta", 0.9872, 0.0471, 0.5194], ["O", 0.6904, 0.0503, 0.7075], ["Ta", 0.201, 0.3641, 0.8209], ["O", 0.6431, 0.9942, 0.5305], ["Ta", 0.2268, 0.9912, 0.6095], ["O", 0.4267, 0.7855, 0.5468], ["O", 0.3718, 0.4001, 0.3838], ["O", 0.6912, 0.144, 0.3258], ["O", 0.3035, 0.9852, 0.7523], ["Ta", 0.5301, 0.4801, 0.514], ["O", 0.8673, 0.0173, 0.459], ["O", 0.4463, 0.2903, 0.4949], ["O", 0.2543, 0.4324, 0.7483], ["O", 0.3091, 0.1333, 0.6599], ["Ta", 0.8238, 0.0266, 0.6604], ["O", 0.1441, 0.171, 0.474], ["O", 0.7971, 0.0015, 0.8172], ["O", 0.4115, 0.5354, 0.6588], ["Ta", 0.735, 0.8766, 0.4133], ["O", 0.4517, 0.8271, 0.7491], ["Ta", 0.0616, 0.4201, 0.4832], ["O", 0.1069, 0.1838, 0.8509], ["O", 0.725, 0.2837, 0.8198], ["O", 0.5202, 0.3759, 0.5858], ["O", 0.5753, 0.6948, 0.3839], ["O", 0.7127, 0.603, 0.6629], ["O", 0.0531, 0.9486, 0.3212], ["O", 0.134, 0.4655, 0.85], ["O", 0.532, 0.8806, 0.3038], ["O", 0.4905, 0.3609, 0.7075], ["O", 0.6761, 0.5432, 0.4685], ["O", 0.5453, 0.1761, 0.7257], ["Ta", 0.636, 0.816, 0.5584], ["O", 0.1417, 0.363, 0.6241], ["O", 0.1788, 0.4162, 0.4313], ["O", 0.7932, 0.9631, 0.3464], ["O", 0.3868, 0.9469, 0.3936], ["O", 0.972, 0.5958, 0.647], ["O", 0.1511, 0.7032, 0.743], ["Ta", 0.38, 0.7957, 0.3477], ["O", 0.5231, 0.7606, 0.8555], ["O", 0.017, 0.2604, 0.5226], ["Ta", 0.3443, 0.1679, 0.7376], ["O", 0.6501, 0.8878, 0.6289], ["O", 0.3768, 0.4406, 0.8522], ["O", 0.8897, 0.294, 0.9028], ["O", 0.1143, 0.0359, 0.5742], ["Ta", 0.8005, 0.7223, 0.7899], ["Ta", 0.9743, 0.7632, 0.4374], ["O", 0.15, 0.5906, 0.5152], ["O", 0.6457, 0.3071, 0.4], ["O", 0.9829, 0.2593, 0.7913], ["Al", 0.7062, 0.0093, 0.2985], ["O", 0.6166, 0.9774, 0.4118], ["O", 0.8421, 0.0506, 0.2541], ["Ta", 0.5375, 0.4814, 0.6484], ["Ta", 0.2263, 0.4869, 0.678], ["O", 0.273, 0.6673, 0.6548], ["Ta", 0.5068, 0.9132, 0.4784], ["O", 0.6786, 0.7725, 0.7649], ["Ta", 0.4011, 0.5752, 0.4044], ["O", 0.1297, 0.8383, 0.3974], ["Ta", 0.6337, 0.342, 0.7757], ["O", 0.8139, 0.8777, 0.5469], ["O", 0.5261, 0.0973, 0.4725], ["O", 0.5726, 0.016, 0.8308], ["O", 0.252, 0.8172, 0.31], ["O", 0.127, 0.1444, 0.245], ["O", 0.6059, 0.8006, 0.4772], ["O", 0.1019, 0.8648, 0.663], ["O", 0.4544, 0.2568, 0.8036], ["O", 0.8703, 0.5898, 0.3935], ["Al", 0.3244, 0.7824, 0.599], ["O", 0.9376, 0.519, 0.8022], ["Ta", 0.2392, 0.9753, 0.3392], ["O", 0.8618, 0.8779, 0.6597], ["Ta", 0.6862, 0.2025, 0.6752], ["Ta", 0.9733, 0.5526, 0.7268], ["O", 0.1771, 0.7842, 0.5762], ["O", 0.9021, 0.6865, 0.7318], ["O", 0.7746, 0.3822, 0.7121], ["O", 0.9561, 0.4232, 0.568], ["Ta", 0.7786, 0.4482, 0.4422], ["O", 0.7067, 0.3512, 0.5138], ["Ta", 0.5334, 0.2091, 0.5341], ["O", 0.6081, 0.1973, 0.6086], ["Ta", 0.5626, 0.1232, 0.3759], ["Ta", 0.2037, 0.2465, 0.4051], ["O", 0.0657, 0.1989, 0.3538], ["Ta", 0.9092, 0.7463, 0.6523], ["Ta", 0.0118, 0.6124, 0.5645], ["O", 0.9604, 0.899, 0.7944], ["O", 0.6881, 0.5231, 0.7894], ["O", 0.2528, 0.1193, 0.3853], ["O", 0.8416, 0.7963, 0.4083], ["Ta", 0.9282, 0.3571, 0.8371], ["Ta", 0.3126, 0.8437, 0.718], ["O", 0.3162, 0.6065, 0.3422], ["O", 0.244, 0.0067, 0.2537], ["O", 0.9107, 0.3878, 0.443], ["Ta", 0.6049, 0.8864, 0.8005], ["O", 0.1921, 0.1679, 0.7594], ["O", 0.7903, 0.7147, 0.8663], ["O", 0.947, 0.0858, 0.7185], ["O", 0.3819, 0.7392, 0.4293], ["O", 0.368, 0.0466, 0.5569], ["O", 0.5778, 0.6218, 0.5711], ["O", 0.4355, 0.1172, 0.3264], ["Ta", 0.9795, 0.0741, 0.7943], ["Ta", 0.9964, 0.07, 0.2941], ["H", 0.0116, 0.6777, 0.2332], ["H", 0.1706, 0.9171, 0.2416], ["H", 0.2081, 0.0715, 0.2451], ["H", 0.9811, 0.7542, 0.2795], ["H", 0.4282, 0.3938, 0.85], ["H", 0.6257, 0.1125, 0.8385], ["H", 0.7684, 0.6449, 0.8929], ["H", 0.4952, 0.6659, 0.8598]]}, "definitions": "The barrier for holes is the channel's valence edge less the insulator's, and that for electrons is the insulator's conduction edge less the channel's. By our own rule, the glass's valence edge passes over one filled level for every 20 anions, which in oxides usually puts it 0.2 to 0.7 eV under the highest, and with nitrogen can put it further. Its conduction edge passes over up to as many empty levels that are spread over fewer than ten atoms.", "run_times": ["r²SCAN and HSE06 on the channel in our DFT code, 2 runs (3 to 12 atoms): 24 to 45 s each on 16 vCPUs (AMD EPYC, Intel Xeon).", "melt, quench and vibrations of the glass with PET-MAD, 6 runs (102 atoms): 797 to 1,451 s each on 4 vCPUs (AMD EPYC, Intel Xeon).", "r²SCAN relaxation of the glass in our DFT code, 6 runs (102 atoms): 92 to 294 s each on 16 vCPUs (AMD EPYC).", "levels of the glass in our DFT code, once with HSE06 and twice with dielectric-dependent PBE0, 6 runs (102 atoms): 207 to 438 s each on 16 vCPUs (AMD EPYC, Intel Xeon).", "melt and quench of the film with PET-MAD, 16 runs (128 atoms): 969 to 3,145 s each on 4 vCPUs (AMD EPYC, Intel Xeon).", "relaxation of the sheet on the film with PET-MAD and D3, 16 runs (164 atoms): 273 to 1,157 s each on 4 vCPUs (AMD EPYC, Intel Xeon).", "r²SCAN+rVV10 relaxation of the stack in our DFT code, 16 runs (164 atoms): 77 to 345 s each on 16 vCPUs (AMD EPYC, Intel Xeon)."]}